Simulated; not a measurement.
{"formula": "Tl2Ca(CO3)2", "space_group": "R-3m", "property": "band gap", "method": {"name": "HSE06, without phonons or spin–orbit coupling, but for the values that name the coupling", "program": "dft", "known_error": "In our tests on 56 compounds of Tl, Pb or Bi, HSE06 without spin–orbit coupling missed the measured gap by 0.5 eV on average, and was usually too wide."}, "notes": ["The change that spin–orbit coupling makes to the gap is from HSE06 made self-consistent with it.", "In our tests on 16 gaps under 4 eV, HSE06 with the coupling was 0.2 eV narrower than measured on average, and it can be 1 eV narrower in an ionic crystal.", "Coordinates of k are in the reciprocal axes of the conventional cell."], "caution": "The crystal's structure or ground state is in some doubt; see the notes after the results.", "structure": {"cell": {"a": 5.451, "c": 18.586}, "sites": [["Tl", "6c", 0, 0, 0.211], ["Ca", "3a", 0, 0, 0], ["C", "6c", 0, 0, 0.4061], ["O", "18h", 0.1363, 0.8637, 0.5934]], "relaxed_in": "r²SCAN+rVV10", "starting_structure": "a calculated one, made by putting other elements into a structure from the Materials Project or the Crystallography Open Database and relaxing it with the learned potential PET-OMat"}, "values": {"band_gap_eV": 4.93, "gap_type": "direct", "valence_top_at": "zone-boundary point k = (0, 0.5, 1)", "conduction_bottom_at": "zone-boundary point k = (0, 0.5, 1)", "least_direct_gap_eV": 4.93, "band_gap_with_spin_orbit_eV": 4.7, "least_direct_gap_with_spin_orbit_eV": 4.7}, "ground_state": {"method": "r²SCAN+rVV10", "program": "dft", "energy_above_hull_meV_per_atom": 0, "band_gap_eV": 4.05, "band_gap_with_spin_orbit_eV": 3.75, "magnetic_order": "none"}, "notes_on_the_results": {"notes": ["The remaining notes are on the crystal's structure and ground state.", "The crystal's strongest bonds, judged by their lengths, formed layers before its relaxation, and now form a three-dimensional network."]}, "run_times": {"this_property": ["HSE06 single point with band energies, 2 runs (11 atoms): 8 s (25 k-points, bands at 2 k-points) and 11 s (36 k-points, bands at 4 k-points) on 16 vCPUs (AMD EPYC).", "HSE06+SOC single point with band energies (11 atoms, 25 k-points, bands at 2 k-points): 54 s on 16 vCPUs (AMD EPYC).", "Together these used 19 vCPU-minutes."]}}